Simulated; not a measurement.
{"formula": "K2LiBS3", "space_group": "C2", "property": "orbital make-up of the electronic states", "method": {"name": "r²SCAN, with Löwdin's projections of the states", "program": "our DFT code", "known_error": "In our tests on 61 crystals, our DFT code and VASP agreed within 0.05 eV on a centre and 1 point on a share nine times in ten, but another choice of orbitals often changes a share by 10 to 60% of itself, and typically moves a centre by 0.1 eV, or by 0.3 for an early metal's d and 0.7 for a metal's p."}, "notes": ["Our DFT code projects the states on free atoms' orbitals, made orthogonal by Löwdin's method, and our own script averages over energy, so counts and shares are approximate.", "A shell's centre is the mean energy of the middle 80% of its filled states, over all its element's atoms, and its marks are the means around their 10% and 90% points. Its count includes its share of the bonds, so a formally empty shell has one too.", "Energies are from the valence-band top, and states are counted down to −17 eV. A shell may have gaps between its marks, so its centre is a mean and needn't be a level. Weight in a distant band can pull a mark far out, and the centre too.", "The shares of the highest filled and the lowest empty state are means over any states that are degenerate with them. Those within 0.3 eV can differ, since a flatter band nearby can outweigh that state.", "The rest of the states lies in shells that aren't named, such as most elements' outer s, or in no orbital, as between the atoms. Most metals' empty p shells aren't projected on, so their neighbours' counts and shares take in part of that weight.", "The remaining notes are on the crystal's structure and ground state.", "The gap in r²SCAN is typically 20 to 30% too narrow, by our tests."], "values": {"filled_shells": {"K 3p": {"electrons_per_atom": 6.0, "centre_eV": -13.21, "lower_mark_eV": -13.7, "upper_mark_eV": -12.9}, "B 2p": {"electrons_per_atom": 2.3, "centre_eV": null, "lower_mark_eV": null, "upper_mark_eV": -2.5}, "S 3p": {"electrons_per_atom": 4.9, "centre_eV": -1.77, "lower_mark_eV": -4.5, "upper_mark_eV": -0.4}}, "shares_within_0.3_eV_of_the_valence_band_top_percent": {"S 3p": 97, "the rest": 3}, "shares_within_0.3_eV_of_the_conduction_band_bottom_percent": {"B 2p": 52, "S 3p": 23, "the rest": 25}, "shares_of_the_highest_filled_state_percent": {"S 3p": 98, "the rest": 2}, "shares_of_the_lowest_empty_state_percent": {"B 2p": 56, "S 3p": 19, "the rest": 25}}, "structure": {"cell": {"a": 10.249, "b": 7.662, "c": 8.772, "beta": 104.84}, "sites": [["K", "2a", 0, 0, 0], ["K", "2b", 0, 0.2209, 0.5], ["K", "4c", 0.162, 0.715, 0.6818], ["Li", "4c", 0.1291, 0.4569, 0.979], ["B", "4c", 0.1589, 0.6897, 0.2255], ["S", "4c", 0.0742, 0.4793, 0.2373], ["S", "4c", 0.1443, 0.8757, 0.3474], ["S", "4c", 0.2427, 0.2051, 0.9225]], "relaxed_in": "r²SCAN", "starting_structure": "a calculated one from the Open Quantum Materials Database"}, "ground_state": {"method": "r²SCAN", "program": "our DFT code", "energy_above_hull_meV_per_atom": 0, "magnetic_order": "none"}, "notes_on_the_results": {"notes": ["Part of B 2p lies far down, among the s bands, which pull its lower mark down to −11.8 eV, and can pull its centre too, which comes out at −5.90 eV, so neither is given as a value.", "The highest energy at which K 3p holds most of the states is −12.73 eV, and the next band begins 0.85 eV above that."]}, "run_times": {"this_property": ["Our DFT code, r²SCAN single point with density of states (14 atoms, 48 k-points, 567-point k-mesh for the density of states): 56 s on 16 vCPUs (Intel Xeon)."]}}